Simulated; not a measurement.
{"film": "Rh", "face": "Rh(111)", "precursor": "Rh(hfac)(CO)2", "co_reactants": ["O2", "NH3"], "abbreviations": {"Hhfac": "hexafluoroacetylacetone (enol), C5H2O2F6", "hfac": "hexafluoroacetylacetonate, C5HO2F6"}, "about": "A calculated cycle of thermal atomic layer deposition (ALD), in growth on one face of the film itself, so it says nothing of nucleation on another material. Its values are calculated, and use a measurement only where they say so. The precursor and the process may never have been tried, and volatility wasn't calculated. * marks an adsorbed species, (g) a gas and (s) a solid. Formulas show which atoms are joined, and no multiple bonds.", "caveat": "In rev-vdW-DF2's tests of this slab with Cl, CO and an adatom, a finer k-mesh than the energies' moved an energy of adsorption by up to 0.01 eV (0.6%), a wider cell (where the site was the same) by 0.04 eV (2.1%), and more held layers by 0.06 eV (3.0%), where the percentages are of those energies' mean size. The clean slab has no moment in rev-vdW-DF2, but r²SCAN+rVV10 has a magnetic state that is 3 meV an atom lower, which isn't used.", "series": ["Thermal ALD on Rh(111) with O2 and then NH3, in which the metal's precursor changes", "Thermal ALD on Rh(111) from Rh(hfac)(CO)2, in which the co-reactant changes", "Thermal ALD from Rh(hfac)(CO)2 and O2 and then NH3, in which the film or its face changes"], "conditions": "Rh(hfac)(CO)2 at 10 Pa for 2 s, then O2 at 100 Pa for 10 s, then NH3 at 100 Pa for 10 s, each followed by 5 s in vacuum.", "method": {"slab": "The slab was cut from the crystal at rev-vdW-DF2's lattice (a = 3.811 Å), and is 6.6 Å thick, with its lowest 50% of atoms held.", "dft": "Plane-wave PAW DFT in our DFT code. Each adsorbed fragment and each step was calculated alone on a slab about 11 to 14 Å wide. Learned potentials proposed poses and paths, and rev-vdW-DF2 gave the structures and the adsorbates' harmonic vibrations. r²SCAN+rVV10, optB88-vdW and RPBE are single points on those. optB88-vdW is close kin to rev-vdW-DF2, so their agreement shows little. RPBE has no dispersion, and can leave a molecule unbound on those structures, which acts as a false barrier to its landing, so its kinetics means little for bulky precursors. r²SCAN+rVV10 would make this slab a magnet, so for states with a moment it ran without spin, and rev-vdW-DF2's change with spin was added. ", "network": "The steps were listed by rule: the loss of each ligand, the scissions of small fragments, chosen transfers of H and of ligands, and the ways to volatile products. A step outside that list may be faster. A metal complex or silane that any of our cycles doses is taken only in the pose in which it lands, even where a step makes it on the face. Some have a form that is lower by 0.2 to about 2 eV, so such a step can be far too slow. A larger ligand breaks down only by the one or two routes that a rough search with the learned potential PET-MAD found easiest, and takes H in one order. That choice matters: for one Ru precursor, adding other cycles' carbon fragments cut the growth 7 to 600 times, and the precursor's own deposition thousands of times.", "rates": "Harmonic transition-state theory, on the adsorbates' own modes less a saddle's lowest, with those under 50 cm⁻¹ raised to that, and ideal gases with their full entropy. There's no tunnelling, and equivalent paths count once. Diffusion and a molecule's landing in its adsorbed state are assumed to have no barrier. An atom joins or leaves a solid, with no barrier, as a bare adatom. On a flat face a lone one usually lies well above the solid, so the last ligand may leave more easily at a real step or island. A metal atom can also do so with one of the face's O, as at a kink, and in a further run with one halogen. Either can give etching, which may or may not be real. Where DFT's layers of a compound film's own elements, or of Al or Zn, gather into islands, atoms also pass straight between those and the solids, which can speed etching as well as growth, though a step's values are a lone adatom's. Other atoms first have to leave theirs.", "simulation": "Our own mean-field rate equations, with 15 sites a nm² and nothing fitted to measurements, ran from the clean face for up to 100 cycles. Residues can go on building up for thousands, so even a growth that isn't marked as still changing may later fall, or stop. By-products never return, one with a metal, Si or B but no C or H leaves no faster than its vapour pressure in that functional allows (where it isn't also a reactant, and the calculated solids and 100 Pa of O2 can make it up; RPBE's is often many powers of ten above the others', and can give false etching), and the face keeps its structure. In a cycle, residues stay on top and block the face, and a solid that their chemical potentials favour is only noted. The precursor was also run by itself, on the steps that all its cycles on this face share, and once more with its metal's carbides, nitrides, oxides and phosphides free to grow and one atomic layer of the film within reach. Any carbon of its own can also become graphite, with no barrier, in a third such run, and in no other. In those three its own O, and its N except on a nitride, are crowded as its other fragments are. No other solid has a surface of its own, so the model can miss the growth of an oxide that ends a real window. The cycles ended sooner only where they repeated exactly, or were very slow to integrate. Any others are marked as still changing if their deposit varied by over 5% plus 0.005 atoms a nm² in the last 30, unless they swing. A swing's mean can depend on the time steps. Bare foreign adatoms that are under 1e-20 a site name no solid, unless the face also holds islands of them, or bare carbon chains.", "crowding": "A fragment's binding weakens as in DFT's layers of it, or of one with the same two or more atoms other than H, and steeply beyond the densest, which a small cell can make too sharp for a large ligand. Any other, and NH3, is raised by the layer's spreading pressure times its van der Waals footprint, and if it's volatile by at most its binding. Any attraction in DFT's layers is left out, unless single atoms gather into islands. A gas with a calculated vapour pressure counts as volatile above 1e-4 Pa, a sharp switch that can itself start or stop the growth. Only this cycle's own layers lend their curves, so another cycle on this face may crowd the same fragment differently. A molecule that may lie on top of the layer takes almost no room, so one that evaporates slowly can pile up past a layer. A metal complex's saddle is raised as its reactants are, and any other by the mean of its two sides. There are no hydrogen bonds between unlike species, so NH3 and H2O are hindered too much. In 5678 of our rev-vdW-DF2 calculations of a fragment or a saddle in a layer of another, made after this rule was chosen, the mean rise was 0.52 eV, and 0.80 eV by this rule, whose mean error was 0.50 eV (77% of the rises' mean size). 40% of those layers were of O, CO, Cl or F, and 75% on pure metals. A full layer can jam, since a step's products need their whole size in it, which can give a false lack of growth. Growth can be very sensitive to those sizes: making one residue 7% smaller cut one cycle's a hundredfold, and giving fragments that differ only in H their own sizes, in place of one, moved some onsets by over 200 K, in several functionals alike. The model also assumes that H crowds only H, that bare metal atoms crowd only each other, that a co-reactant's own O, N, halogen, Si, B, Al or Zn species crowd only each other (but for O beside a halide or oxide precursor), and that all the rest crowd each other. In DFT's layers those groups do crowd each other. The assumption stands in for a real layer's defects and for reactions on top of it, so the groups' amounts can add up to more than a real face holds. One further run has a single group. Where a layer was calculated in two cells, and its lone fragment binds more strongly in the wider one than in the narrower, that gain is left out, as is any smaller repulsion."}, "checks_against_measurements": ["This model missed our pass mark against published processes (70% of each outcome right, and temperatures within 50 K, better than guessing their median and 75% in order). So did an earlier version, whose cases guided its changes. It ran at its own doses, on flat faces, and is fitted to no case, but wasn't built blind to any. Growth counted, self-limited or not, at any temperature that the paper tried, unless one foreign solid stayed favoured. The figures are rev-vdW-DF2's. Its new cases are too few for a pass. Of 6 processes that grew the metal, it grew it in 3, but all of those are just old cases with one more dose. In 6 that grew an oxide or a nitride, it grew no metal, but nothing else either. For 7 precursors, its temperatures of decomposition were a mean 219 K from the published ones (42% of the absolute temperature; +162 K with its sign), or 120 K (23%; +40 K) if their carbon can become graphite, against 85 K for guessing their median. Many of the published ones are only upper bounds, and one is disputed. On the old cases, which are no test of the changes, it grew the metal in 19 of the 24 that did (RPBE in 4, and rev-vdW-DF2 in 2 if every adsorbate crowds every other), and wrongly in 3 of the 11 that didn't. It was off by 78 K (16%; +58 K) in 18 lowest reported temperatures of growth, against 47 K for guessing, and by 267 K (50%; +255 K) in 8 of decomposition, or 126 K (24%; +37 K) with graphite, against 86 K. Temperatures outside 50 to 650 °C count as those ends, and without graphite 9 of the 15 precursors didn't decompose below 650 °C. Most of the processes that grew the metal burn the ligands of Ru, Rh or Ir, and none confirms the model's growth from a chloride, or of a silicide or an aluminide.", "Against the tabulated enthalpies of 26 whole reactions of 12 precursors (halides, carbonyls and RuO₄), for each molecule of precursor, the mean absolute error was 1.57 eV (47% of the mean size) in rev-vdW-DF2, 1.59 (47%) in r²SCAN+rVV10, 1.94 (57%) in optB88-vdW and 1.76 (52%) in RPBE. Every one was too far uphill in every method, so the methods' spread doesn't show this error. VASP repeated three of them in all but RPBE, and was a further 0.05 to 0.36 eV uphill (2% to 13% of the error). In rev-vdW-DF2, 93 differences between them of over 0.3 eV (5.1 on average) were 15% off, and 95% had the right sign. So rev-vdW-DF2 missed our pass mark (0.5 eV and 15%). For 3 that burn two precursors' ligands, the mean absolute error was 5.53 eV (8.9% of the mean size) in rev-vdW-DF2, 4.46 (7.1%) in r²SCAN+rVV10, 5.67 (9.1%) in optB88-vdW and 4.88 (7.8%) in RPBE. So rev-vdW-DF2 missed our pass mark (the same).", "Against 15 barriers of small molecules on Ru, Rh, Ir and NiAl, derived from measurements (three are those of functionals that match molecular beams, one of them RPBE), the mean absolute error was 0.41 eV (46% of the mean size) in rev-vdW-DF2, 0.50 (55%) in r²SCAN+rVV10, 0.35 (39%) in optB88-vdW and 0.16 (18%) in RPBE. On average rev-vdW-DF2 put the 7 from the gas 0.56 eV (77%) too low, the 5 splittings on the surface 0.29 eV (31%) too low and the 3 recombinations 0.28 eV (22%) too high. In rev-vdW-DF2, 29 differences between them of over 0.2 eV (0.87 on average) were 58% off, and 86% had the right sign. So rev-vdW-DF2 missed our pass mark (0.2 eV and 25%, with differences under 50% off and 85% right in sign). RPBE met it. Trends between faces are barely tested. No measured case had a halogen, a precursor or a large ligand, or was on Mo or a silicide.", "Against 9 binding energies of H, O and small molecules on Ru, Rh and Ir, derived from measurements, the mean absolute error was 0.33 eV (29% of the mean size) in rev-vdW-DF2, 0.49 (43%) in r²SCAN+rVV10, 0.33 (29%) in optB88-vdW and 0.29 (25%) in RPBE. In rev-vdW-DF2, all of them were too strong. RPBE's error is mostly that of NH₃ and two alkanes, which it binds too weakly or not at all. In rev-vdW-DF2, 7 differences between them of over 0.2 eV (0.61 on average) were 25% off, and 100% had the right sign. So rev-vdW-DF2 missed our pass mark (0.2 eV and 25%, with differences under 50% off and 85% right in sign). Trends between faces are barely tested. No measured case had a halogen, a precursor or a large ligand, or was on Mo or a compound."], "this_network": {"fragments": 82, "steps": {"with a saddle": 148, "with no saddle on their lowest proposed path": 1, "with an estimated top": 2, "dropped, since a fragment of theirs falls apart by itself": 1, "left out for want of a value": 1}, "layers": 18, "left_out": ["CH2* + O* → CH* + OH*"]}, "how_steps_are_given": "Each functional's list is the reaction energy and the barrier (electronic, in eV), and log10 of the rate constant per second at 200, 300 and 400 °C. All are for the bare face, and count from reactants that lie apart, so crowding changes them. A rate is the constant times each reactant's coverage, and a landing's is for one site at its dose's pressure. The bonds and the prefactor are rev-vdW-DF2's, and the prefactor goes with the electronic barrier at 300 °C. The lists of fastest steps rank only scissions, chosen transfers and desorption, and not additions or most other reverse steps, which may be faster.", "cycle": {"simulation": "rev-vdW-DF2's at 375 °C", "outcome": "self-limited growth", "its last cycle's balance for each Rh atom, to two figures, without traces but with side reactions, which an endless supply of gas can make huge": "Rh(hfac)(CO)2(g) + 2.9 O2(g) + 0.12 NH3(g) → Rh(s) + 2.3 CF2O(g) + 2.7 CO2(g) + 2 CO(g) + 0.048 NO(g) + 1.4 HF(g)", "route": "One closed route along that cycle's net flows, for one unit of Rh. Others run beside it, so its net reaction needn't be the balance. On balance this route takes up no NH3.", "net": {"reaction": "Rh(hfac)(CO)2(g) + 7/4 O2(g) → Rh(s) + 5/2 CF2O(g) + 1/2 CO2(g) + 4 CO(g) + HF(g)", "electronic energy, and free energy at 200, 300 and 400 °C with each gas at 1 bar, in eV": {"rev-vdW-DF2": [-3.68, -7.98, -8.8, -9.62], "r²SCAN+rVV10": [-3.16, -7.46, -8.28, -9.1], "optB88-vdW": [-3.76, -8.06, -8.88, -9.7], "RPBE": [-4.43, -8.74, -9.56, -10.38]}, "agreement": "The functionals agree on the sign at 300 °C, where they differ by up to 1.28 eV, or 14% of its mean size.", "by_other_methods": {"about": "Enthalpy at 298 K, partly from measurement. The gases and the solid's free atoms are in each method, in Gaussians, with rev-vdW-DF2's vibrations. The atoms condense by their elements' measured enthalpies of sublimation (CRC Handbook, 2000), and a compound forms from its elements in rev-vdW-DF2. It has no spin–orbit coupling, whose lowering of a heavy atom would put deposition further downhill. No rate or simulation uses it. Against the tabulated enthalpies of 12 reductions of gaseous halides and oxides by H₂, the mean absolute error was 0.46 eV (20% of the mean size) in ωB97M-V, 0.55 (23%) in ωB97M(2) and 0.35 (15%) in CCSD(T). So ωB97M-V missed our pass mark (0.5 eV and 15%). On the 26 reactions by which the slabs' methods were checked, the mean absolute error was 0.72 eV (21% of the mean size) in ωB97M-V, 0.85 (25%) in ωB97M(2) and 0.32 (9.4%) in CCSD(T). On the 3 that burn ligands, the mean absolute error was 1.68 eV (2.7% of the mean size) in ωB97M-V, 1.68 (2.7%) in ωB97M(2) and 0.32 (2.1%) in CCSD(T) (on the 1 that gave a value). No scored case had Rh or Ir.", "enthalpy_at_25_°C_eV": {"CCSD(T)": -5.82, "ωB97M-V": -5.92, "ωB97M(2)": -5.45}}}, "doses": [{"dose": "Rh(hfac)(CO)2", "sum": "Rh(hfac)(CO)2(g) + 2 O* → Rh(s) + 2 CF2O(g) + 4 CO(g) + HF(g) + CF*", "steps": [{"step": "Rh(hfac)(CO)2(g) → Rh(hfac)(CO)2*", "rev-vdW-DF2": [-3.38, 0.0, 3.6, 3.6, 3.5], "r²SCAN+rVV10": [-4.25, 0.0, 3.6, 3.6, 3.5], "optB88-vdW": [-3.41, 0.0, 3.6, 3.6, 3.5], "RPBE": [-0.41, 0.0, 1.5, 0.8, 0.3]}, {"step": "Rh(hfac)(CO)2* → Rh(hfac)(CO)* + CO*", "rev-vdW-DF2": [0.09, 0.4, 9.3, 10.0, 10.6], "r²SCAN+rVV10": [0.2, 0.44, 8.9, 9.7, 10.3], "optB88-vdW": [0.09, 0.38, 9.5, 10.2, 10.7], "RPBE": [-0.15, 0.27, 10.7, 11.2, 11.6], "bonds_at_the_saddle": "Rh–C 2.93 Å", "log10_prefactor": 13.5}, {"step": "Rh(hfac)(CO)* → Rh(hfac)* + CO*", "rev-vdW-DF2": [0.26, 0.46, 7.9, 8.7, 9.3], "r²SCAN+rVV10": [0.28, 0.48, 7.7, 8.6, 9.2], "optB88-vdW": [0.31, 0.51, 7.4, 8.3, 8.9], "RPBE": [0.29, 0.56, 6.8, 7.8, 8.5], "bonds_at_the_saddle": "Rh–O 2.78 Å", "log10_prefactor": 12.8}, {"step": "Rh(hfac)* → Rh* + hfac*", "rev-vdW-DF2": [0.09, 0.37, 8.2, 8.9, 9.4], "r²SCAN+rVV10": [0.03, 0.32, 8.7, 9.3, 9.7], "optB88-vdW": [0.15, 0.41, 7.7, 8.5, 9.0], "RPBE": [0.21, 0.54, 6.4, 7.4, 8.1], "bonds_at_the_saddle": "Rh–O 2.72 Å", "log10_prefactor": 12.1}, {"step": "hfac* → CF3C(O)CC(CF3)O* + H*", "rev-vdW-DF2": [0.19, 0.84, 6.0, 7.4, 8.3], "r²SCAN+rVV10": [0.27, 0.91, 5.3, 6.8, 7.8], "optB88-vdW": [0.23, 0.94, 5.0, 6.5, 7.6], "RPBE": [-0.14, 0.83, 6.2, 7.5, 8.4], "bonds_at_the_saddle": "C–H 1.66 Å", "log10_prefactor": 14.8}, {"step": "CF3C(O)CC(CF3)O* → CC(CF3)O* + CF3CO*", "rev-vdW-DF2": [-0.26, 0.64, 6.4, 7.5, 8.3], "r²SCAN+rVV10": [-0.39, 0.61, 6.8, 7.8, 8.5], "optB88-vdW": [-0.15, 0.74, 5.4, 6.7, 7.6], "RPBE": [-0.13, 0.85, 4.2, 5.6, 6.7], "bonds_at_the_saddle": "C–C 1.95 Å", "log10_prefactor": 13.1}, {"step": "CC(CF3)O* → CF3CO* + C*", "rev-vdW-DF2": [-0.1, 0.69, 6.0, 7.2, 8.1], "r²SCAN+rVV10": [-0.23, 0.67, 6.2, 7.4, 8.2], "optB88-vdW": [-0.08, 0.71, 5.8, 7.0, 7.9], "RPBE": [0.02, 0.7, 5.9, 7.1, 8.0], "bonds_at_the_saddle": "C–C 2.03 Å", "log10_prefactor": 13.3}, {"step": "CF3CO* → CF3* + CO*", "times": "2", "rev-vdW-DF2": [-0.88, 1.38, -0.8, 1.7, 3.5], "r²SCAN+rVV10": [-0.92, 1.41, -1.0, 1.5, 3.3], "optB88-vdW": [-0.89, 1.4, -0.9, 1.6, 3.4], "RPBE": [-0.99, 1.37, -0.7, 1.8, 3.6], "bonds_at_the_saddle": "C–C 2.02 Å", "log10_prefactor": 13.9}, {"step": "CF3* → CF2* + F*", "times": "2", "rev-vdW-DF2": [-0.09, 0.35, 9.2, 9.8, 10.3], "r²SCAN+rVV10": [-0.21, 0.34, 9.3, 9.9, 10.3], "optB88-vdW": [-0.09, 0.34, 9.3, 9.9, 10.4], "RPBE": [0.11, 0.45, 8.1, 8.9, 9.5], "bonds_at_the_saddle": "C–F 1.94 Å", "log10_prefactor": 12.9}, {"step": "CF2* + O* → CF2O*", "times": "2", "rev-vdW-DF2": [0.09, 1.05, 1.8, 3.7, 5.1], "r²SCAN+rVV10": [0.09, 1.13, 0.9, 3.0, 4.5], "optB88-vdW": [0.08, 1.03, 1.9, 3.9, 5.2], "RPBE": [0.06, 1.01, 2.1, 4.0, 5.4], "bonds_at_the_saddle": "O–C 2.05 Å", "log10_prefactor": 13.0}, {"step": "CF2O* → CF2O(g)", "times": "2", "rev-vdW-DF2": [0.57, 0.57, 11.4, 12.4, 13.0], "r²SCAN+rVV10": [0.88, 0.88, 8.2, 9.7, 10.7], "optB88-vdW": [0.61, 0.61, 11.0, 12.1, 12.8], "RPBE": [-0.31, 0.0, 13.0, 13.1, 13.1], "log10_prefactor": 17.4}, {"step": "CO* → CO(g)", "times": "4", "rev-vdW-DF2": [2.1, 2.1, -5.7, -1.9, 0.7], "r²SCAN+rVV10": [2.3, 2.3, -7.8, -3.7, -0.8], "optB88-vdW": [2.0, 2.0, -4.6, -1.0, 1.5], "RPBE": [1.58, 1.58, -0.2, 2.7, 4.6], "log10_prefactor": 16.6}, {"step": "C* + F* → CF*", "rev-vdW-DF2": [-0.44, 1.05, 1.6, 3.5, 4.9], "r²SCAN+rVV10": [-0.21, 1.28, -0.8, 1.5, 3.2], "optB88-vdW": [-0.41, 1.06, 1.5, 3.4, 4.8], "RPBE": [-0.61, 0.95, 2.6, 4.4, 5.6], "bonds_at_the_saddle": "C–F 1.92 Å", "log10_prefactor": 12.8}, {"step": "F* + H* → HF*", "rev-vdW-DF2": [0.21, 0.78, 6.0, 7.4, 8.3], "r²SCAN+rVV10": [0.47, 0.97, 3.9, 5.6, 6.9], "optB88-vdW": [0.2, 0.79, 5.9, 7.3, 8.3], "RPBE": [-0.13, 0.68, 7.0, 8.2, 9.0], "bonds_at_the_saddle": "F–H 1.39 Å", "log10_prefactor": 14.2}, {"step": "HF* → HF(g)", "rev-vdW-DF2": [0.19, 0.19, 11.6, 11.8, 12.0], "r²SCAN+rVV10": [0.25, 0.25, 11.0, 11.3, 11.5], "optB88-vdW": [0.21, 0.21, 11.4, 11.6, 11.8], "RPBE": [0.05, 0.05, 13.0, 13.0, 13.0], "log10_prefactor": 13.5}, {"step": "Rh* → Rh(s)", "reaction_energy_eV": {"rev-vdW-DF2": -1.55, "r²SCAN+rVV10": -1.62, "optB88-vdW": -1.47, "RPBE": -1.36}}]}, {"dose": "O2", "sum": "7/4 O2(g) + CF* → 1/2 CF2O(g) + 1/2 CO2(g) + 2 O*", "steps": [{"step": "O2(g) → O2*", "times": "7/4", "rev-vdW-DF2": [-1.7, 0.0, 5.2, 5.1, 5.1], "r²SCAN+rVV10": [-1.71, 0.0, 5.2, 5.1, 5.1], "optB88-vdW": [-1.73, 0.0, 5.2, 5.1, 5.1], "RPBE": [-0.92, 0.0, 5.2, 5.1, 5.1]}, {"step": "O2* → 2 O*", "times": "7/4", "rev-vdW-DF2": [-2.72, 0.09, 12.3, 12.4, 12.5], "r²SCAN+rVV10": [-2.93, 0.15, 11.6, 11.9, 12.0], "optB88-vdW": [-2.72, 0.08, 12.4, 12.5, 12.6], "RPBE": [-2.58, 0.11, 12.0, 12.2, 12.3], "bonds_at_the_saddle": "O–O 1.65 Å", "log10_prefactor": 13.2}, {"step": "CF* + O* → CFO*", "times": "1/2", "rev-vdW-DF2": [0.27, 1.79, -5.7, -2.4, 0.0], "r²SCAN+rVV10": [0.32, 1.88, -6.7, -3.2, -0.7], "optB88-vdW": [0.21, 1.78, -5.6, -2.3, 0.0], "RPBE": [0.08, 1.78, -5.6, -2.3, 0.1], "bonds_at_the_saddle": "O–C 1.86 Å", "log10_prefactor": 13.4}, {"step": "CFO* → CO* + F*", "times": "1/2", "rev-vdW-DF2": [-0.79, 0.27, 10.4, 10.9, 11.3], "r²SCAN+rVV10": [-0.91, 0.33, 9.8, 10.4, 10.9], "optB88-vdW": [-0.8, 0.23, 10.9, 11.3, 11.6], "RPBE": [-0.71, 0.14, 11.9, 12.1, 12.3], "bonds_at_the_saddle": "C–F 1.44 Å", "log10_prefactor": 13.3}, {"step": "CF* + F* → CF2*", "times": "1/2", "rev-vdW-DF2": [0.68, 1.06, 1.3, 3.3, 4.7], "r²SCAN+rVV10": [0.83, 1.22, -0.3, 2.0, 3.5], "optB88-vdW": [0.67, 1.03, 1.6, 3.6, 4.9], "RPBE": [0.57, 1.0, 2.0, 3.9, 5.2], "bonds_at_the_saddle": "F–C 1.85 Å", "log10_prefactor": 12.7}, {"step": "CF2* + O* → CF2O*", "times": "1/2", "values": "as above"}, {"step": "CF2O* → CF2O(g)", "times": "1/2", "values": "as above"}, {"step": "CO* + O* → CO2*", "times": "1/2", "rev-vdW-DF2": [0.95, 1.43, -2.1, 0.6, 2.5], "r²SCAN+rVV10": [1.12, 1.54, -3.2, -0.3, 1.7], "optB88-vdW": [0.86, 1.39, -1.6, 1.0, 2.9], "RPBE": [0.38, 1.36, -1.2, 1.3, 3.1], "bonds_at_the_saddle": "O–C 1.78 Å", "log10_prefactor": 13.2}, {"step": "CO2* → CO2(g)", "times": "1/2", "rev-vdW-DF2": [0.17, 0.17, 12.3, 12.4, 12.5], "r²SCAN+rVV10": [0.27, 0.27, 11.3, 11.6, 11.8], "optB88-vdW": [0.23, 0.23, 11.7, 11.9, 12.1], "RPBE": [-0.11, 0.0, 13.0, 13.1, 13.1], "log10_prefactor": 14.0}]}]}, "competing_reactions": {"fastest_steps_of_each_reactant_and_ligand": {"Rh(hfac)(CO)2*": [{"step": "Rh(hfac)(CO)2* → Rh(hfac)(CO)* + CO*", "values": "as above"}, {"step": "Rh(hfac)(CO)2* → Rh(CO)2* + hfac*", "rev-vdW-DF2": [0.13, 0.87, 3.9, 5.5, 6.6], "r²SCAN+rVV10": [0.09, 0.89, 3.7, 5.3, 6.4], "optB88-vdW": [0.23, 0.9, 3.6, 5.2, 6.4], "RPBE": [0.11, 0.88, 3.8, 5.4, 6.5], "bonds_at_the_saddle": "Rh–O 2.37 Å", "log10_prefactor": 13.1}, {"step": "Rh(hfac)(CO)2* → Rh(CF3C(O)CC(CF3)O)(CO)2* + H*", "rev-vdW-DF2": [0.29, 1.36, 0.4, 2.7, 4.3], "r²SCAN+rVV10": [0.29, 1.48, -0.8, 1.7, 3.5], "optB88-vdW": [0.41, 1.49, -0.9, 1.6, 3.4], "RPBE": [0.26, 1.28, 1.3, 3.4, 5.0], "bonds_at_the_saddle": "C–H 1.58 Å", "log10_prefactor": 14.7}, {"step": "Rh(hfac)(CO)2* → Rh(hfac)(CO)2(g)", "rev-vdW-DF2": [3.38, 3.38, -16.6, -10.3, -5.9], "r²SCAN+rVV10": [4.25, 4.25, -25.9, -17.9, -12.4], "optB88-vdW": [3.41, 3.41, -16.9, -10.5, -6.1], "RPBE": [0.41, 0.41, 13.0, 13.1, 13.1], "log10_prefactor": 19.5}], "O2*": [{"step": "O2* → 2 O*", "values": "as above"}, {"step": "O2* → O2(g)", "rev-vdW-DF2": [1.7, 1.7, -1.0, 2.1, 4.2], "r²SCAN+rVV10": [1.71, 1.71, -1.1, 2.0, 4.1], "optB88-vdW": [1.73, 1.73, -1.3, 1.8, 3.9], "RPBE": [0.92, 0.92, 7.3, 8.9, 10.0], "log10_prefactor": 17.0}], "NH3*": [{"step": "NH3* + F* → NH2* + HF*", "rev-vdW-DF2": [0.34, 0.67, 6.0, 7.1, 7.8], "r²SCAN+rVV10": [0.51, 0.77, 5.0, 6.2, 7.1], "optB88-vdW": [0.39, 0.71, 5.6, 6.7, 7.5], "RPBE": [0.16, 0.64, 6.3, 7.3, 8.0], "bonds_at_the_saddle": "N–H 1.60 Å, H–F 1.01 Å", "log10_prefactor": 13.0}, {"step": "NH3* → NH3(g)", "rev-vdW-DF2": [1.14, 1.14, 4.3, 6.2, 7.5], "r²SCAN+rVV10": [1.26, 1.26, 3.0, 5.1, 6.5], "optB88-vdW": [1.13, 1.13, 4.4, 6.2, 7.5], "RPBE": [0.59, 0.59, 10.1, 11.0, 11.6], "log10_prefactor": 16.2}, {"step": "hfac* + NH3* → Hhfac* + NH2*", "rev-vdW-DF2": [0.2, 0.83, 4.0, 5.5, 6.5], "r²SCAN+rVV10": [0.19, 0.87, 3.6, 5.1, 6.2], "optB88-vdW": [0.24, 0.83, 4.1, 5.5, 6.5], "RPBE": [0.3, 0.89, 3.4, 4.9, 6.0], "bonds_at_the_saddle": "N–H 2.20 Å, O–H 1.00 Å", "log10_prefactor": 12.8}, {"step": "NH3* → NH2* + H*", "rev-vdW-DF2": [0.13, 1.37, -0.7, 1.6, 3.2], "r²SCAN+rVV10": [0.05, 1.38, -0.8, 1.5, 3.1], "optB88-vdW": [0.19, 1.42, -1.3, 1.1, 2.7], "RPBE": [0.29, 1.52, -2.3, 0.2, 2.0], "bonds_at_the_saddle": "N–H 1.43 Å", "log10_prefactor": 13.6}], "CO*": [{"step": "CO* → CO(g)", "values": "as above"}, {"step": "CO* → C* + O*", "rev-vdW-DF2": [0.96, 2.8, -16.9, -11.8, -8.2], "r²SCAN+rVV10": [0.79, 2.83, -17.2, -12.1, -8.4], "optB88-vdW": [1.0, 2.84, -17.4, -12.2, -8.5], "RPBE": [1.24, 3.04, -19.5, -13.9, -10.0], "bonds_at_the_saddle": "C–O 1.86 Å", "log10_prefactor": 12.8}], "hfac*": [{"step": "hfac* → CHC(CF3)O* + CF3CO*", "rev-vdW-DF2": [-0.02, 0.72, 6.4, 7.7, 8.6], "r²SCAN+rVV10": [-0.02, 0.78, 5.7, 7.1, 8.1], "optB88-vdW": [0.06, 0.77, 5.8, 7.2, 8.2], "RPBE": [-0.26, 0.6, 7.7, 8.8, 9.5], "bonds_at_the_saddle": "C–C 1.93 Å", "log10_prefactor": 14.0}, {"step": "hfac* → CF3C(O)CC(CF3)O* + H*", "values": "as above"}, {"step": "hfac* + NH3* → Hhfac* + NH2*", "values": "as above"}]}, "the_precursor_alone": {"about": "One dose and purge of the precursor on the clean face at 400 °C, in rev-vdW-DF2's simulation.", "gases_given_off_less_taken_up_per_nm2": {"CO(g)": 10, "Rh(hfac)(CO)2(g)": -3.1, "CF3CHO(g)": 2.0, "HF(g)": 0.38, "H2(g)": 0.37}, "left_on_each_nm2": {"CF*": 5.8, "F*": 2.0, "CF3*": 1.5}, "one_of_its_routes": "Rh(hfac)(CO)2(g) → Rh(s) + CF3CHO(g) + 1/2 CF3* + 3 CO(g) + 3/2 CF*", "steps": [{"step": "Rh(hfac)(CO)2(g) → Rh(hfac)(CO)2*", "values": "as above"}, {"step": "Rh(hfac)(CO)2* → Rh(hfac)(CO)* + CO*", "values": "as above"}, {"step": "Rh(hfac)(CO)* → Rh(CO)* + hfac*", "rev-vdW-DF2": [0.21, 5.8, 7.0, 7.9], "r²SCAN+rVV10": [0.14, 0.6, 6.5, 7.6, 8.3], "optB88-vdW": [0.28, 0.72, 5.1, 6.4, 7.4], "RPBE": [0.25, 0.81, 4.2, 5.7, 6.7], "bonds_at_the_saddle": "Rh–O 2.77 Å", "log10_prefactor": 12.8}, {"step": "hfac* → CF3C(O)CC(CF3)O* + H*", "values": "as above"}, {"step": "CF3C(O)CC(CF3)O* → CC(CF3)O* + CF3CO*", "values": "as above"}, {"step": "CC(CF3)O* → CF3CO* + C*", "values": "as above"}, {"step": "CF3CO* + H* → CF3CHO*", "rev-vdW-DF2": [0.45, 0.7, 4.9, 6.3, 7.2], "r²SCAN+rVV10": [0.49, 0.74, 4.5, 5.9, 6.9], "optB88-vdW": [0.36, 0.69, 5.0, 6.3, 7.3], "RPBE": [0.43, 0.67, 5.2, 6.5, 7.4], "bonds_at_the_saddle": "C–H 1.38 Å", "log10_prefactor": 12.4}, {"step": "CF3CHO* → CF3CHO(g)", "rev-vdW-DF2": [1.24, 1.24, 5.6, 7.7, 9.2], "r²SCAN+rVV10": [1.63, 1.63, 1.5, 4.4, 6.4], "optB88-vdW": [1.29, 1.29, 5.1, 7.4, 8.9], "RPBE": [0.15, 0.15, 13.0, 13.1, 13.1], "log10_prefactor": 18.7}, {"step": "CF3CO* → CF3* + CO*", "values": "as above"}, {"step": "CF3* → CF2* + F*", "times": "1/2", "values": "as above"}, {"step": "Rh(CO)* → Rh* + CO*", "rev-vdW-DF2": [0.14, 0.35, 9.2, 9.9, 10.3], "r²SCAN+rVV10": [0.17, 0.31, 9.6, 10.2, 10.6], "optB88-vdW": [0.18, 0.34, 9.3, 9.9, 10.4], "RPBE": [0.25, 0.42, 8.5, 9.3, 9.8], "bonds_at_the_saddle": "Rh–C 2.54 Å", "log10_prefactor": 12.9}, {"step": "CF2* → CF* + F*", "times": "1/2", "rev-vdW-DF2": [-0.68, 0.38, 9.0, 9.7, 10.2], "r²SCAN+rVV10": [-0.83, 0.38, 9.0, 9.7, 10.2], "optB88-vdW": [-0.67, 0.36, 9.2, 9.8, 10.3], "RPBE": [-0.57, 0.43, 8.5, 9.2, 9.8], "bonds_at_the_saddle": "F–C 1.85 Å", "log10_prefactor": 13.0}, {"step": "CO* → CO(g)", "times": "3", "values": "as above"}, {"step": "C* + F* → CF*", "values": "as above"}, {"step": "Rh* → Rh(s)", "values": "as above"}]}, "by_thermodynamics": {"about": "Each reactant's most favourable overall reaction by itself or with the film, whatever its rate, among the calculated solids and this network's gases, by rev-vdW-DF2's free energy at 300 °C.", "Rh(hfac)(CO)2": {"reaction": "Rh(hfac)(CO)2(g) → Rh(s) + 15/4 C(s) + 5/4 CF4(g) + 2 CO2(g) + HF(g)", "electronic energy, and free energy at 200, 300 and 400 °C with each gas at 1 bar, in eV": {"rev-vdW-DF2": [-3.29, -5.35, -5.74, -6.13], "r²SCAN+rVV10": [-3.26, -5.31, -5.71, -6.1], "optB88-vdW": [-3.15, -5.2, -5.6, -5.99], "RPBE": [-2.98, -5.03, -5.43, -5.82]}, "agreement": "The functionals agree on the sign at 300 °C, where they differ by up to 0.31 eV, or 6% of its mean size."}, "O2": {"reaction": "Rh(s) + O2(g) → RhO2(s)", "electronic energy, and free energy at 200, 300 and 400 °C with each gas at 1 bar, in eV": {"rev-vdW-DF2": [-2.83, -1.84, -1.65, -1.45], "r²SCAN+rVV10": [-3.03, -2.04, -1.85, -1.66], "optB88-vdW": [-3.05, -2.07, -1.87, -1.68], "RPBE": [-1.83, -0.85, -0.65, -0.46]}, "agreement": "The functionals agree on the sign at 300 °C, where they differ by up to 1.22 eV, or 81% of its mean size."}, "NH3": {"reaction": "NH3(g) → 3/2 H2(g) + 1/2 N2(g)", "electronic energy, and free energy at 200, 300 and 400 °C with each gas at 1 bar, in eV": {"rev-vdW-DF2": [0.84, -0.01, -0.12, -0.24], "r²SCAN+rVV10": [0.99, 0.14, 0.03, -0.09], "optB88-vdW": [0.77, -0.08, -0.19, -0.31], "RPBE": [0.8, -0.05, -0.16, -0.28]}, "agreement": "The functionals disagree on the sign at 300 °C, where they differ by up to 0.22 eV, or 176% of its mean size."}}, "decomposition_in_the_gas": {"method": "Single points in Gaussian bases in our DFT code, on PBE0-D3(BJ) structures, for the single steps that a search with the learned potential OrbMol-v2 found likeliest. Saddles have transition-state theory's rates, and bonds that break without one a ceiling, from rejoining at every collision. The rates are for 10 Pa of the vapour in 100 Pa of N2, and are forward ones alone, so less is lost where the products rejoin. Surfaces, chains and routes of several steps aren't counted, and can be far faster. Against 5 measured rates of silanes' and aluminium alkyls' eliminations at high pressure, the rates were off by a mean factor of 18.1 in ωB97M-V, 19.8 in PBE0-D3(BJ) and 86.0 in r²SCAN-D4. As free-energy barriers, in ωB97M-V, 8 differences between them of over 0.2 eV (0.68 on average) were 29% off, and 100% had the right sign. So ωB97M-V missed our pass mark (tenfold, with differences under 50% off and 85% right in sign). No transition metal's rate was checked, nor the slowing at low pressure. These rates aren't in the simulation.", "Rh(hfac)(CO)2": {"fastest_at_400_°C": "Rh(hfac)(CO)2 → Rh(hfac)(CO) + CO", "log10 of a ceiling on the calculated channels' forward rate per second at 200, 300 and 400 °C": {"ωB97M-V": [-3.6, 0.2, 2.9], "PBE0-D3(BJ)": [-6.6, -2.2, 0.8], "r²SCAN-D4": [-8.3, -3.6, -0.4], "ωB97M(2)": [-6.4, -2.1, 1.0], "CCSD(T)": [-5.9, -1.6, 1.3]}}, "O2": {"fastest_at_400_°C": "O2 → 2 O", "log10 of a ceiling on the calculated channels' forward rate per second at 200, 300 and 400 °C": {"ωB97M-V": [-48.3, -38.7, -32.0], "PBE0-D3(BJ)": [-49.1, -39.4, -32.5], "r²SCAN-D4": [-51.4, -41.2, -34.1], "ωB97M(2)": [-47.9, -38.4, -31.7], "CCSD(T)": [-45.8, -36.6, -30.2]}}, "NH3": {"fastest_at_400_°C": "NH3 → NH2 + H", "log10 of a ceiling on the calculated channels' forward rate per second at 200, 300 and 400 °C": {"ωB97M-V": [-38.2, -29.6, -23.6], "PBE0-D3(BJ)": [-36.8, -28.6, -22.7], "r²SCAN-D4": [-36.3, -28.1, -22.3], "ωB97M(2)": [-38.4, -29.8, -23.8], "CCSD(T)": [-37.9, -29.4, -23.5]}}}}, "simulated_growth": {"about": "Simulated every 25 °C. Growth is the metal's atoms a nm² in the last cycle, and counts from 0.15. It's unlimited, as in chemical vapour deposition, if it's over 30 or if a dose of the precursor by itself still deposits over a quarter as much after 200 to 1,900 s of it, on the shared steps, which lack any traps or routes that this cycle's add. That deposit may then still be changing, by tenfold or more. What one reactant deposits otherwise is named at about that share, and etching is a net loss of the metal. Such rates assume an endless supply of gas. Self-limited growth needn't be saturated, since the cycle may clear the residues that stop a reactant by itself. A window is where growth is self-limited, the metal's share of the deposit is within 9 at.% of the film's, the precursor doesn't go on depositing with its residues, and no foreign solid is named. One is named only if it's favoured at the end of every dose (in unlimited growth, of the precursor's), among the elements and the incomplete set of compounds, nearly all binary, that were calculated. The face also has to hold over one atom a nm² of each of its foreign elements, even if only in whole ligands, so a solid may be favoured within a window too. Of several, the one that gains most for each of its atoms is named, though another may be more stable. All four functionals put every checked deposition from a halide, a carbonyl or RuO4 too far uphill, by about half of its enthalpy's mean size, so a lack of growth, or etching, may be false even where they agree.", "doubt": "The precursor's carbon has no sink in the model's main runs, so any that stays shuts the face, and limits the growth by assumption. A lack of deposition by the precursor alone, or a window's upper end, is therefore no sign that it's stable. In the other limit, if its carbon can also become graphite with no barrier, which may be too easy, the precursor alone still stops up to 650 °C in rev-vdW-DF2. Other residues, or fragments that don't reach bare C, can still shut the face, so that is no sign of stability either. RhO2 leaves as fast as its vapour pressure in the model allows at 350 to 400 °C in RPBE. That rate is an upper bound, and the pressure can be several powers of ten off, so any etching, onset or end of growth there is unsure. Up to 400 °C the film is etched as RhO2 in only some functionals (375 to 400 °C in RPBE), so that may be their error. At 375 °C that gas's vapour pressure is about 1e-17 Pa in rev-vdW-DF2, 1e-23 Pa in r²SCAN+rVV10, 1e-18 Pa in optB88-vdW and 1e-5 Pa in RPBE.", "rev-vdW-DF2": {"outcomes": {"50 to 150 °C": "no growth of Rh, with solid C favoured", "175 to 325 °C": "no growth of Rh, with solid RhO2 favoured", "350 to 650 °C": "self-limited growth"}, "°C": [100, 150, 200, 250, 300, 350, 400], "Rh in a cycle": [0, 0, 0, 0, 0, 4.7, 4.0], "Rh from the precursor alone, with no sink for its carbon": [0, 0, 0, 0, 0, 0, 0], "Rh from the precursor alone, if its residues can form solids, and its carbon graphite, with no barrier": [0, 0, 0, 0, 0, 0, 0], "earlier_cycles_that_did_grow_where_the_last_doesn't,_if_ten_or_more": {"200 °C": 29, "225 °C": 31}, "C left in broken ligands by its first dose": [6.3, 7.3, 10, 12, 7.9, 7.4, 7.3], "at_325_°C_where_the_cycles_give_no_growth": {"left_on_each_nm2": {"O*": 12, "RhO(hfac)*": 1.8}, "most_limiting_step": "O2* → 2 O*, in the dose and purge of O2. Its barrier on the bare face is 0.09 eV. Made ten times faster both ways, it raises the growth a few cycles later from 0.0039 to 4.2, the most of 31 tried that pile up no residue. Over the last 20 of 200 more cycles the mean growth is 4.2 with that haste, and 0.0039 without."}}, "r²SCAN+rVV10": {"outcomes": {"50 to 200 °C": "no growth of Rh, with solid C favoured", "225 °C": "no growth of Rh, with solid RhO2 favoured", "250 to 300 °C": "no growth of Rh, with solid Rh2O3 favoured", "325 to 650 °C": "self-limited growth"}, "°C": [100, 150, 200, 250, 300, 350, 400], "Rh in a cycle": [0, 0, 0.012, 0.014, 0.11, 4.2, 5.1], "Rh from the precursor alone, with no sink for its carbon": [0.015, 0.0063, 0, 0, 0, 0, 0], "Rh from the precursor alone, if its residues can form solids, and its carbon graphite, with no barrier": [0.026, 0.0074, 0, 0, 0, 0, 0], "still_changing_in_the_last_cycle": "200 and 300 °C", "earlier_cycles_that_did_grow_where_the_last_doesn't,_if_ten_or_more": {"300 °C": 73}, "C left in broken ligands by its first dose": [6.9, 7.1, 8.1, 12, 12, 7.8, 7.6], "at_300_°C_where_the_cycles_give_no_growth": {"left_on_each_nm2": {"O*": 14, "CF3C(O)O*": 1.3, "RhO(hfac)*": 1.3, "F*": 0.26}, "most_limiting_step": "None was confirmed. Making CF3C(O)O* → CF3* + CO2* ten times faster both ways raises the growth a few cycles later from 0.1 to 0.39, the most of 24 tried that pile up no residue, but that gain fades. Over the last 20 of 200 more cycles the mean growth is 0.056 with that haste, and 0.054 without. No other step was followed so long."}}, "optB88-vdW": {"outcomes": {"50 to 150 °C": "no growth of Rh, with solid C favoured", "175 to 325 °C": "no growth of Rh, with solid RhO2 favoured", "350 to 650 °C": "self-limited growth"}, "°C": [100, 150, 200, 250, 300, 350, 400], "Rh in a cycle": [0, 0, 0, 0, 0, 4.8, 4.0], "Rh from the precursor alone, with no sink for its carbon": [0, 0, 0, 0, 0, 0, 0], "Rh from the precursor alone, if its residues can form solids, and its carbon graphite, with no barrier": [0.0059, 0, 0, 0, 0, 0, 0], "earlier_cycles_that_did_grow_where_the_last_doesn't,_if_ten_or_more": {"200 °C": 31, "225 °C": 28, "325 °C": 12}, "C left in broken ligands by its first dose": [6.5, 8.0, 11, 11, 7.4, 7.2, 7.1], "at_325_°C_where_the_cycles_give_no_growth": {"left_on_each_nm2": {"O*": 12, "RhO(hfac)*": 1.7}, "most_limiting_step": "O2* → 2 O*, in the dose and purge of O2. Its barrier on the bare face is 0.08 eV. Made ten times faster both ways, it raises the growth a few cycles later from 0.0025 to 4.5, the most of 9 tried that pile up no residue. Over the last 20 of 200 more cycles the mean growth is 4.4 with that haste, and 0.0024 without."}}, "RPBE": {"outcomes": {"50 to 100 °C": "no growth of Rh, with solid C favoured", "125 °C": "no growth of Rh", "150 to 300 °C": "no growth of Rh, with solid RhO2 favoured", "325 to 350 °C": "no growth of Rh", "375 to 650 °C": "etching"}, "°C": [100, 150, 200, 250, 300, 350, 400], "Rh in a cycle": [0, 0, 0, 0, 0, -0.049, -1.2], "Rh from the precursor alone, with no sink for its carbon": [0, 0, 0, 0, 0, 0, 0], "Rh from the precursor alone, if its residues can form solids, and its carbon graphite, with no barrier": [0, 0, 0, 0, 0, 0, 0], "C left in broken ligands by its first dose": [0.51, 0.56, 0.65, 1.6, 1.7, 1.5, 1.4], "at_350_°C_where_the_cycles_give_no_growth": {"left_on_each_nm2": {"O*": 8.0, "F*": 3.9}}}, "rev-vdW-DF2, if every adsorbate crowds every other": {"50 to 250 °C": "no growth of Rh, with solid C favoured", "275 to 375 °C": "no growth of Rh, with solid RhO2 favoured", "400 to 650 °C": "self-limited growth"}}, "one_simulated_cycle": {"about": "Cycle 6 of rev-vdW-DF2's simulation at 375 °C, on each nm². Only the largest amounts are given.", "doses": [{"dose": "Rh(hfac)(CO)2", "gases_given_off_less_taken_up": {"CO(g)": 9.3, "CF2O(g)": 7.9, "CO2(g)": 5.2, "Rh(hfac)(CO)2(g)": -4.7, "HF(g)": 4.6, "CF3CHO(g)": 0.056}, "left_after_its_purge": {"CF*": 10, "F*": 0.06}}, {"dose": "O2", "gases_given_off_less_taken_up": {"O2(g)": -14, "CO2(g)": 7.3, "CF2O(g)": 2.9}, "left_after_its_purge": {"O*": 9.8, "F*": 4.5}}, {"dose": "NH3", "gases_given_off_less_taken_up": {"HF(g)": 1.7, "NH3(g)": -0.57, "O2(g)": 0.3, "NO(g)": 0.22, "N2(g)": 0.17}, "left_after_its_purge": {"O*": 9.0, "F*": 2.8}}]}, "simulated_window_up_to_400_°C": {"rev-vdW-DF2": "350 to 400 °C", "r²SCAN+rVV10": "325 to 400 °C", "optB88-vdW": "350 to 400 °C", "RPBE": "none", "agreement": "The functionals disagree on whether there is one.", "rev-vdW-DF2, if every adsorbate crowds every other": "400 °C", "rev-vdW-DF2, if the steps whose tops weren't found have no barrier": "350 to 400 °C", "what the precursor's own deposition leaves of each window if its carbon can also become graphite with no barrier": {"rev-vdW-DF2": "350 to 400 °C", "r²SCAN+rVV10": "325 to 400 °C", "optB88-vdW": "350 to 400 °C"}, "caveat": "Within rev-vdW-DF2's window, a long dose of the precursor by itself favours solid RhF3. It might go on decomposing on that solid, which the model can't show, so a real window may end far lower.", "solids_within_a_cycle": "At 375 °C rev-vdW-DF2 favours solid C after Rh(hfac)(CO)2, by 0.13 eV an atom; and RhO2 after O2, by 0.37 eV an atom; and RhO2 after NH3, by 0.16 eV an atom. The model keeps such atoms on top, for another dose to remove, so a real film may be less pure, or that solid."}}